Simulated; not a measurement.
{"property": "core-level binding energies and their shifts (XPS)", "molecule": "hexane", "molecule_name": "hexane", "structure_from": "One conformer of a single free molecule, which r²SCAN+rVV10 in our DFT code relaxed from the learned potential OrbMol's. Some such vapours are largely dimers, and some of these compounds may never have been made.", "series": ["Core levels of the straight alkanes, as free molecules, changing the chain's length"], "definition": "A binding energy is the energy that takes one electron out of that atom's core shell, with the other electrons relaxed and the nuclei held, as in the main line of an X-ray photoelectron spectrum (XPS). It counts from the vacuum level. A shift is this line less the other, so that a positive one is a higher binding energy. Its initial-state part is the change in the depth of the shell's Kohn–Sham level without a hole, and its final-state part is the rest, which is negative where the hole is better screened. Satellites, multiplets and vibrations are left out.", "method": "Plane-wave PAW DFT in VASP 6.6.1, in r²SCAN, HSE06, RPBE and PBEsol, all on that one structure, with a cutoff of 450 eV, real-space projectors, Gaussian smearing of 0.05 eV and a cube 19 Å wide, with the Coulomb kernel cut off. The PAW files are C and H. Each energy is the difference of two self-consistent total energies, with and without the hole (ΔSCF). The hole is spherical and has no spin, and the rest of the core is frozen. The runs have no spin. The electron leaves the molecule. With a hole the bands' fillings are held, with few or no empty bands, so VASP's warnings of too few bands and of their order are expected. The energy is minimised until a step gains under 3 meV, or for at most 40 steps (twice, if those still gain over 30), in PBEsol from the ground state's orbitals, and then in each other functional from the last one's. That aims at the state which grows out of the ground state, though where the hole pulls an empty level down, electrons can drift into it. Charges are Bader's, from critic2, and count the hole's own. They're only a rough guide to a shift, since a hole makes its atom's basin swell, and the border between two atoms of one element moves easily.", "scale": "The calculation gives only differences, so each functional is made to match one measured line of each element, which no shift depends on: C 1s at 290.84 eV in CH4 gas (as given by Wang and Chong, 2025).", "known_errors": "Our lab check was on free molecules. r²SCAN missed 90 measured shifts between two gases or two atoms of one by 0.14 eV on average, or 7% of their mean size (HSE06 by 0.16 eV, RPBE by 0.21 eV and PBEsol by 0.17 eV), and by 0.8 at most, and had the right sign in 86 of the 86 of 0.2 eV or more. That met our own marks. On the molecules by which we chose the PAW files, r²SCAN's shifts differed on average from those of all-electron PySCF, whose whole core relaxes, by 0.05 eV for C (1%; 10 molecules; 0.03 eV in the final-state part alone). A line also depends on its structure: bonds 0.02 Å shorter moved one molecule's Hf 4f by 0.22 eV.", "lines": [{"line": "C 1s", "atom": "C1", "which_is": "C bonded to 3 H and C", "atoms_like_it_with_itself": 2, "bond_lengths_ang": {"H": [1.09, 1.09, 1.09], "C": [1.52]}, "binding_energy_eV": {"r²SCAN": 290.43, "HSE06": 290.44, "RPBE": 290.39, "PBEsol": 290.46}, "shifts": [{"from": "free CH4's C bonded to 4 H", "eV": {"r²SCAN": -0.41, "HSE06": -0.4, "RPBE": -0.45, "PBEsol": -0.38}, "initial-state_part_in_r²SCAN_eV": 0.14, "final-state_part_in_r²SCAN_eV": -0.55}], "in_r²SCAN": {"bader_charge_without_and_with_the_hole_e": [-0.03, -1.1]}}, {"line": "C 1s", "atom": "C2", "which_is": "C bonded to 2 H and 2 C", "atoms_like_it_with_itself": 2, "bond_lengths_ang": {"H": [1.1, 1.1], "C": [1.52, 1.52]}, "binding_energy_eV": {"r²SCAN": 290.41, "HSE06": 290.43, "RPBE": 290.37, "PBEsol": 290.48}, "shifts": [{"from": "free CH4's C bonded to 4 H", "eV": {"r²SCAN": -0.43, "HSE06": -0.41, "RPBE": -0.47, "PBEsol": -0.36}, "initial-state_part_in_r²SCAN_eV": 0.36, "final-state_part_in_r²SCAN_eV": -0.79}], "in_r²SCAN": {"bader_charge_without_and_with_the_hole_e": [0.07, -1.1]}}, {"line": "C 1s", "atom": "C3", "which_is": "C bonded to 2 H and 2 C", "atoms_like_it_with_itself": 2, "bond_lengths_ang": {"H": [1.1, 1.1], "C": [1.52, 1.52]}, "binding_energy_eV": {"r²SCAN": 290.27, "HSE06": 290.29, "RPBE": 290.22, "PBEsol": 290.33}, "shifts": [{"from": "free CH4's C bonded to 4 H", "eV": {"r²SCAN": -0.58, "HSE06": -0.55, "RPBE": -0.62, "PBEsol": -0.51}, "initial-state_part_in_r²SCAN_eV": 0.3, "final-state_part_in_r²SCAN_eV": -0.88}], "in_r²SCAN": {"bader_charge_without_and_with_the_hole_e": [0.07, -1.1]}}], "agreement_of_the_functionals": {"shifts_whose_sign_they_agree_on": 3, "shifts_whose_sign_they_disagree_on": 0, "their_mean_span": "0.10 eV, or 20% of the shifts' mean size"}, "structure": {"about": "In Å. The atoms with lines are numbered.", "atoms": ["C1 0.00 0.00 0.00", "C2 1.33 -0.30 -0.68", "C3 2.53 0.10 0.16", "C 6.40 -0.10 -0.34", "C 5.07 0.21 0.34", "C 3.87 -0.20 -0.51", "H 7.25 0.20 0.28", "H 6.48 0.43 -1.30", "H 6.49 -1.17 -0.55", "H 5.02 -0.31 1.30", "H 5.01 1.28 0.56", "H 3.93 -1.27 -0.73", "H 3.91 0.32 -1.47", "H 2.48 -0.42 1.13", "H 2.47 1.17 0.39", "H 1.39 -1.37 -0.91", "H 1.38 0.21 -1.64", "H -0.08 -0.53 0.95", "H -0.10 1.07 0.21", "H -0.85 -0.30 -0.62"]}, "run_times": ["the ground state of a molecule in VASP, in PBEsol and then RPBE and then r²SCAN and then HSE06 (20 atoms): 242 s on 16 vCPUs (Intel Xeon).", "a core hole of a molecule in VASP, in PBEsol and then RPBE and then r²SCAN and then HSE06, 3 runs (20 atoms): 214 to 254 s each on 16 vCPUs (AMD EPYC, Intel Xeon)."]}